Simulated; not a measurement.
{"formula": "HoNiSb", "space_group": "F-43m", "property": "a lanthanide's 4f levels, the gap with them, and whether a valence holds", "method": {"name": "r²SCAN+U on the 4f shell, starting from the crystal as relaxed in r²SCAN", "program": "our DFT code", "settings": {"U": 5, "valence": 3}, "run_in": "r²SCAN+U, with Ho³⁺ and U = 5 eV", "in_general": "The crystal is recalculated, unmoved, with U on the 4f electrons, their spins usually parallel, without spin–orbit coupling or multiplets. Gaps are mostly too narrow: at U = 5 eV, EuO gets 0.3 eV in its measured cell, against 0.9 measured (Steeneken, arXiv:1203.6771), and less if relaxed without U. Trivalent ions' 4f levels lie 1.5 to 2.5 eV too low against anions' states, which widens Ce³⁺'s gaps. Our DFT code or VASP gives the states and their weights on the 4f shell, and our own scripts steer the shell to its valence and read the levels from those weights.", "caveats": ["Against an anion's states this method often puts a trivalent ion's 4f levels 1.5 to 2.5 eV too low, as measured gaps show.", "The U of 5 eV was chosen here among published values, partly by the measured gaps of the lanthanides' sesquioxides, which may have included this crystal.", "Our PAW files hold the 4f electrons of Ho in the core, as those of a trivalent ion, so its 4f moments and levels are left out unless a method treats that shell by name."]}, "notes": ["Which orbitals are filled was chosen by a search in PBEsol+U, which doesn't prove that no filling is lower."], "structure": {"cell": {"a": 6.286}, "sites": [["Ho", "4a", 0, 0, 0], ["Ni", "4c", 0.25, 0.25, 0.25], ["Sb", "4b", 0.5, 0.5, 0.5]], "relaxed_in": "r²SCAN", "starting_structure": "a measured one from the Crystallography Open Database"}, "values": {"band_gap_with_the_4f_electrons_by_r²SCAN+U_in_eV": 0.22, "position_of_the_highest_filled_4f_level_by_r²SCAN+U_in_eV": -5.8, "position_of_the_lowest_empty_4f_level_by_r²SCAN+U_in_eV": 2.3, "whether_the_4f_shell_keeps_its_valence_in_r²SCAN+U": true}, "notes_on_the_results": {"notes": ["4f levels: our DFT code calculated the crystal again in r²SCAN+U, with U − J = 5 eV on Ho's 4f electrons, which are in the valence, without spin–orbit coupling and without moving an atom. It started Ho as Ho³⁺, 4f¹⁰, with all 4f spins parallel.", "The shell keeps that count. Its empty orbitals take 0.03 electrons more, by mixing with the neighbours' states.", "The highest filled 4f level is centred 5.8 eV below the top of the filled states that are less than half 4f, and the lowest empty one 2.3 eV above that top. Against an anion's states this method often puts a trivalent ion's 4f levels 1.5 to 2.5 eV too low, as measured gaps show.", "Band gap with the 4f electrons: 0.22 eV, from states that are 1% 4f to states that are 0% 4f.", "The spin moment on Ho is 4.05 μB, and the net spin moment 4.00 μB per formula unit. By Hund's rules the free ion has an orbital moment too, which is left out here, and which adds to the spin, for J = 8 and gJ = 10.00 μB."]}, "run_times": {"this_calculation": ["Our DFT code, r²SCAN+U ground state and band edges, after a search of 4f occupations in PBEsol+U (3 atoms, 5×5×5 k-mesh, spin-polarised): 13 s on 16 vCPUs (AMD EPYC)."]}}